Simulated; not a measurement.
{"material": "amorphous SiO₂/largely crystalline HfO₂ with an oxide layer of 75% C and 25% Ag", "family": "dipole layers between amorphous silica and largely crystalline hafnia", "design": {"dopant": "C", "codopant": "Ag", "share": 25}, "added_cations_1e14_per_cm2": {"Ag": 1.81, "C": 5.44}, "method": "Learned potentials made this structure. NEP89 quenched the two films, and PET-MAD relaxed them, and then, with every mass set to 25 u, melted the middle of the stack at 5000 K, held it at 3200 K for 4.5 ps, cooled it to 1400 K in 9 ps and then to 100 K, and relaxed it. r²SCAN at 500 eV (PAW, Γ point, dipole correction) then relaxed it for up to 12 steps, towards 0.12 eV/Å. Atoms tagged 0 stayed where the potentials put them, and those tagged 2 moved as one body. The undoped stacks' and crystalline oxides' values were calculated beforehand in the DFT code, with the same PAW files. A threshold shift is the vacuum step of a blank, which is the same stack with a layer of HfO₂, less this stack's. In trials with C alone, no chain of bonds joined the silica to the hafnia in 12 of 16 cells. The shift of such a cell is that of two separate faces with the oxide between them, and not of a bonded gate stack. About half of the carbon was free CO₂.", "check_against_measurements": "This method missed its check: for six elements, differences between mean shifts were 0.32 V off, where 0.25 was allowed and predicting no change gives 0.44. That supports a large change's direction, and not its size. The other quantities are unchecked. No measured shift was compared for Ag. No measured shift was compared for C.", "limits": "There is no silicon channel, gate metal or fixed charge, and the layer was put at the interface by hand. The potentials have no explicit long-range electrostatics. PET-MAD's energies favour large dipoles more than r²SCAN's do, so it probably exaggerates differences between layers. The slab's free faces can set its gap. The melt's height is fixed by an assumed volume for each oxide, which the added thickness mostly repeats.", "note": "This is one small glass. Its step scatters from glass to glass by 0.6 to 1.2 V, depending on the layer, so only the mean of many is a prediction. A state's shares are as the DFT code divides it among the atoms, and another division would give other shares.", "zero_of_the_shifts": "The blank only adds HfO₂ to HfO₂, which should shift nothing, yet its vacuum step lies 0.26 ± 0.05 V from that of the stack with no layer, for an unknown cause. So the zero of these shifts is unsure by about that much, and those from the blank were mostly more negative than the measured ones.", "threshold_shift_of_all_cells_V": {"mean": -0.97, "standard_error": 0.121, "cells": 117, "mean_from_the_stack_with_no_layer": -0.696}, "r2SCAN": {"vacuum_step_hafnia_less_silica_eV": -1.784, "slab_gap_eV": 3.037, "highest_filled_state_shares": {"O": 0.5, "Si": 0.03, "Hf": 0.0, "C": 0.0, "Ag": 0.47}, "lowest_empty_state_shares": {"O": 0.5, "Si": 0.01, "Hf": 0.28, "C": 0.05, "Ag": 0.16}, "threshold_shift_V": -0.041, "largest_force_left_eV_per_angstrom": 1.687, "dopants": {"Ag": {"effective_coordination_number": 2.09, "oxygen_bond_angstrom": 2.126, "share_of_its_oxygens_on_Si": 0.67, "share_of_its_oxygens_on_Hf": 0.33}, "C": {"effective_coordination_number": 2.32, "oxygen_bond_angstrom": 1.197, "share_of_its_oxygens_on_Si": 0.14, "share_of_its_oxygens_on_Hf": 0.36}}, "Si_O_Si_bridges": 46, "oxygens_on_one_Si": 4, "O_O_bonds": 0}, "structure_from_the_learned_potentials": {"cell_angstrom": [10.5, 10.5, 30.0], "elements": "O Si O O O O O O Si Si O O O Si O O O Si O O Si O O O Si Si O Si Si Si Si O O O O O O Si Si O Si O Si O O O O O Si Si O O O Si O O O Si O O Si O Si O O Si Si O O O O O Hf O O O Hf O O O O O O O O O Hf O Hf O O O O O O O Hf O O O O O Hf O Hf O O O Hf O Hf Hf Hf O O O Hf O Hf Hf O O O Hf Hf O Hf O Hf O O Hf O O O Hf O Hf Hf Hf O Hf O O C O O O C O Ag O C O O O O Ag O C O O C C O", "tags": "110000110001111101010001101100011000100010010101110001001001010101101000212111222211222212122122111221111212222212121111211221222122111112122111111111111111111111111", "positions_angstrom": [[10.327, 4.271, 12.022], [0.806, 1.135, 9.406], [7.84, 9.416, 5.78], [8.157, 5.403, 7.569], [1.144, 0.239, 6.026], [3.814, 4.537, 5.767], [6.552, 8.801, 10.416], [6.579, 0.938, 9.884], [5.002, 1.686, 6.302], [2.759, 5.348, 6.729], [5.724, 2.92, 5.556], [3.733, 1.649, 11.761], [4.317, 10.114, 10.115], [3.215, 0.198, 11.178], [7.605, 4.789, 11.683], [6.22, 6.848, 12.228], [7.448, 3.324, 9.077], [9.171, 5.223, 11.408], [1.737, 1.59, 8.148], [2.779, 9.809, 12.471], [8.158, 5.497, 5.941], [0.932, 2.723, 5.828], [3.029, 6.828, 6.148], [9.338, 5.123, 9.809], [9.645, 8.269, 11.875], [9.995, 9.21, 8.832], [9.893, 8.618, 10.313], [1.012, 3.256, 11.615], [6.322, 9.556, 6.346], [4.019, 7.942, 6.764], [8.679, 4.283, 8.619], [5.491, 5.715, 10.04], [9.585, 6.654, 11.994], [1.177, 5.092, 6.628], [6.14, 9.698, 7.963], [0.122, 8.522, 5.783], [2.752, 3.539, 14.326], [4.744, 5.787, 8.626], [5.435, 4.437, 6.01], [9.903, 0.354, 8.881], [6.07, 5.388, 11.536], [5.652, 0.36, 5.685], [0.051, 3.935, 6.406], [4.981, 4.314, 12.172], [9.838, 3.474, 7.801], [4.922, 3.079, 9.991], [8.956, 8.503, 7.819], [2.267, 7.601, 13.917], [1.753, 9.051, 13.493], [6.141, 2.348, 9.207], [4.578, 7.365, 8.2], [5.369, 8.294, 5.932], [9.338, 4.465, 5.452], [6.642, 8.467, 12.028], [8.583, 6.984, 5.541], [2.973, 9.179, 6.673], [1.809, 0.274, 10.346], [1.333, 9.26, 6.63], [5.412, 1.902, 7.847], [2.504, 3.819, 11.237], [9.041, 8.372, 6.197], [5.725, 9.299, 12.988], [1.845, 1.586, 6.529], [8.207, 8.748, 12.387], [5.596, 4.886, 7.573], [4.04, 3.202, 11.352], [5.869, 9.988, 9.564], [3.397, 1.702, 6.119], [0.285, 8.941, 12.802], [3.217, 5.222, 8.312], [0.969, 8.95, 8.187], [6.674, 5.241, 5.312], [6.474, 7.724, 24.262], [4.037, 9.52, 20.952], [10.43, 5.985, 24.635], [8.458, 6.171, 16.897], [8.021, 9.447, 19.46], [9.307, 9.467, 21.058], [2.372, 9.482, 24.682], [5.177, 9.473, 24.632], [2.69, 4.226, 22.858], [10.471, 4.237, 22.672], [4.288, 0.634, 18.931], [3.827, 7.808, 18.997], [2.372, 5.976, 24.676], [7.946, 0.727, 22.871], [6.472, 0.725, 24.258], [7.618, 9.478, 24.688], [2.353, 3.933, 16.477], [10.477, 0.728, 22.675], [7.767, 4.231, 18.968], [10.422, 2.489, 24.626], [2.696, 0.726, 22.867], [1.884, 3.954, 18.494], [5.227, 7.718, 22.674], [7.949, 7.731, 22.878], [2.893, 9.679, 19.137], [4.47, 4.229, 19.058], [8.732, 1.175, 13.106], [5.22, 4.223, 22.666], [2.366, 2.481, 24.677], [1.828, 1.139, 19.577], [5.504, 0.709, 20.566], [1.273, 9.283, 20.257], [3.236, 2.484, 18.983], [10.479, 7.742, 22.682], [1.351, 6.44, 19.73], [7.943, 4.232, 22.865], [3.81, 5.976, 23.149], [7.613, 2.478, 24.677], [9.061, 5.981, 23.162], [1.222, 4.23, 24.255], [3.032, 5.796, 19.027], [5.226, 0.72, 22.671], [6.682, 2.482, 20.716], [5.175, 5.969, 24.627], [5.3, 7.757, 20.515], [8.788, 0.155, 15.996], [0.097, 7.622, 20.572], [8.031, 6.174, 19.387], [5.171, 2.476, 24.624], [1.175, 0.955, 16.499], [6.514, 1.728, 12.73], [1.228, 7.731, 24.265], [1.223, 0.73, 24.26], [3.123, 5.669, 16.993], [3.812, 9.477, 23.154], [7.618, 5.974, 24.686], [9.056, 2.482, 23.152], [4.039, 5.992, 20.943], [10.428, 9.489, 24.646], [3.807, 2.477, 23.148], [4.13, 2.454, 20.947], [3.56, 2.576, 17.017], [9.327, 7.828, 18.987], [8.206, 2.294, 19.37], [1.633, 9.993, 14.889], [6.468, 4.226, 24.254], [0.171, 0.606, 20.552], [9.065, 9.482, 23.166], [2.697, 7.729, 22.87], [5.598, 4.205, 20.663], [9.436, 2.271, 20.907], [6.774, 7.801, 18.983], [1.549, 3.16, 14.18], [1.168, 2.494, 13.106], [6.849, 3.151, 15.25], [2.312, 9.61, 17.04], [9.547, 6.238, 16.494], [0.406, 2.364, 10.41], [4.373, 7.846, 13.699], [8.817, 2.23, 17.03], [8.84, 1.187, 16.492], [9.197, 6.147, 20.983], [0.128, 6.276, 16.1], [6.965, 0.676, 19.017], [9.437, 0.505, 18.996], [2.891, 7.602, 16.066], [0.727, 3.399, 15.132], [7.617, 1.434, 12.913], [5.853, 5.24, 15.143], [6.57, 9.451, 20.875], [6.341, 4.19, 15.186], [1.685, 10.406, 16.162], [6.533, 6.002, 20.706]]}, "structure_after_r2SCAN": {"cell_angstrom": [10.5, 10.5, 30.0], "elements": "O Si O O O O O O Si Si O O O Si O O O Si O O Si O O O Si Si O Si Si Si Si O O O O O O Si Si O Si O Si O O O O O Si Si O O O Si O O O Si O O Si O Si O O Si Si O O O O O Hf O O O Hf O O O O O O O O O Hf O Hf O O O O O O O Hf O O O O O Hf O Hf O O O Hf O Hf Hf Hf O O O Hf O Hf Hf O O O Hf Hf O Hf O Hf O O Hf O O O Hf O Hf Hf Hf O Hf O O C O O O C O Ag O C O O O O Ag O C O O C C O", "tags": "110000110001111101010001101100011000100010010101110001001001010101101000212111222211222212122122111221111212222212121111211221222122111112122111111111111111111111111", "positions_angstrom": [[10.339, 4.261, 12.023], [0.767, 1.172, 9.369], [7.84, 9.416, 5.78], [8.157, 5.403, 7.569], [1.144, 0.239, 6.026], [3.814, 4.537, 5.767], [6.5, 8.821, 10.432], [6.556, 0.948, 9.9], [5.002, 1.686, 6.302], [2.759, 5.348, 6.729], [5.724, 2.92, 5.556], [3.762, 1.617, 11.748], [4.271, 10.134, 10.031], [3.196, 0.203, 11.124], [7.567, 4.798, 11.703], [6.171, 6.879, 12.24], [7.448, 3.324, 9.077], [9.141, 5.189, 11.42], [1.737, 1.59, 8.148], [2.799, 9.722, 12.36], [8.158, 5.497, 5.941], [0.932, 2.723, 5.828], [3.029, 6.828, 6.148], [9.32, 5.113, 9.825], [9.635, 8.221, 11.848], [9.995, 9.21, 8.832], [9.9, 8.582, 10.297], [0.928, 3.197, 11.497], [6.322, 9.556, 6.346], [4.019, 7.942, 6.764], [8.679, 4.283, 8.619], [5.485, 5.722, 10.042], [9.543, 6.615, 12.001], [1.177, 5.092, 6.628], [6.14, 9.698, 7.963], [0.122, 8.522, 5.783], [2.439, 2.999, 14.081], [4.744, 5.787, 8.626], [5.435, 4.437, 6.01], [9.903, 0.354, 8.881], [6.028, 5.415, 11.553], [5.652, 0.36, 5.685], [0.051, 3.935, 6.406], [4.918, 4.336, 12.157], [9.838, 3.474, 7.801], [4.906, 3.088, 9.987], [8.956, 8.503, 7.819], [2.37, 7.461, 13.755], [1.818, 8.895, 13.36], [6.133, 2.357, 9.207], [4.578, 7.365, 8.2], [5.369, 8.294, 5.932], [9.338, 4.465, 5.452], [6.63, 8.488, 12.041], [8.583, 6.984, 5.541], [2.973, 9.179, 6.673], [1.755, 0.371, 10.373], [1.333, 9.26, 6.63], [5.412, 1.902, 7.847], [2.452, 3.736, 11.254], [9.041, 8.372, 6.197], [5.81, 9.398, 13.018], [1.845, 1.586, 6.529], [8.212, 8.73, 12.357], [5.596, 4.886, 7.573], [4.017, 3.185, 11.347], [5.846, 10.004, 9.554], [3.397, 1.702, 6.119], [0.319, 8.83, 12.762], [3.217, 5.222, 8.312], [0.969, 8.95, 8.187], [6.674, 5.241, 5.312], [6.632, 6.489, 23.787], [4.174, 8.306, 20.489], [10.588, 4.751, 24.16], [8.503, 4.807, 16.531], [8.167, 8.216, 18.968], [9.438, 8.245, 20.576], [2.53, 8.247, 24.208], [5.335, 8.238, 24.157], [2.848, 2.992, 22.384], [10.629, 3.003, 22.197], [4.458, -0.588, 18.435], [3.941, 6.608, 18.518], [2.531, 4.741, 24.201], [8.104, -0.507, 22.396], [6.63, -0.51, 23.784], [7.776, 8.243, 24.213], [2.246, 2.667, 16.225], [10.635, -0.506, 22.2], [7.718, 2.984, 18.712], [10.58, 1.254, 24.151], [2.854, -0.508, 22.392], [2.039, 2.719, 18.282], [5.385, 6.484, 22.198], [8.107, 6.497, 22.402], [3.04, 8.47, 18.701], [4.641, 3.055, 18.649], [8.499, 1.108, 13.244], [5.378, 2.989, 22.191], [2.524, 1.246, 24.202], [2.075, -0.093, 19.33], [5.659, -0.537, 20.102], [1.362, 8.038, 19.69], [3.446, 1.263, 18.549], [10.637, 6.508, 22.208], [1.503, 5.189, 19.448], [8.101, 2.998, 22.39], [3.969, 4.741, 22.674], [7.772, 1.243, 24.202], [9.219, 4.747, 22.686], [1.381, 2.995, 23.78], [3.135, 4.568, 18.643], [5.384, -0.515, 22.196], [6.858, 1.172, 20.333], [5.334, 4.734, 24.152], [5.424, 6.524, 20.042], [9.349, -0.579, 15.449], [0.2, 6.398, 20.109], [8.126, 4.955, 18.948], [5.329, 1.242, 24.149], [1.525, 0.39, 16.699], [6.403, 1.973, 12.733], [1.386, 6.497, 23.79], [1.381, -0.504, 23.785], [2.859, 4.543, 16.63], [3.97, 8.242, 22.679], [7.776, 4.74, 24.211], [9.214, 1.247, 22.677], [4.18, 4.824, 20.504], [10.586, 8.255, 24.171], [3.965, 1.243, 22.672], [4.336, 1.228, 20.469], [3.819, 1.645, 16.579], [9.454, 6.577, 18.502], [8.33, 1.044, 18.942], [1.725, 9.872, 14.755], [6.626, 2.991, 23.779], [0.331, -0.618, 20.08], [9.223, 8.247, 22.691], [2.855, 6.494, 22.395], [5.841, 2.959, 20.191], [9.597, 1.042, 20.436], [6.892, 6.573, 18.507], [1.29, 2.468, 13.924], [0.885, 2.07, 12.755], [6.552, 2.473, 15.616], [2.306, 8.818, 16.673], [9.48, 5.08, 15.962], [0.294, 2.479, 10.205], [4.46, 8.074, 13.939], [8.998, 1.311, 16.717], [9.203, 0.358, 16.071], [9.317, 4.912, 20.511], [-0.055, 5.303, 15.407], [7.109, -0.561, 18.55], [9.598, -0.706, 18.506], [2.787, 6.255, 15.368], [0.524, 2.302, 14.91], [7.44, 1.516, 12.983], [5.637, 4.58, 15.297], [6.722, 8.209, 20.398], [6.084, 3.52, 15.452], [1.851, 9.848, 16.061], [6.666, 4.827, 20.293]]}, "run_times": ["melt and quench of 2 cells with the learned potential PET-MAD, 64 runs (165 atoms): 2,186 to 5,695 s each on 4 vCPUs (AMD EPYC, Intel Xeon).", "r²SCAN relaxation, 126 runs (165 atoms): 220 to 1,682 s each on 16 vCPUs (AMD EPYC, Intel Xeon).", "HSE06 single point, 4 runs (165 atoms): 579 to 944 s each on 16 vCPUs (AMD EPYC, Intel Xeon)."]}